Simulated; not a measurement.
{"formula": "Sr8Ag2Zn", "space_group": "C2/m", "property": "magnetic ground state among collinear orders", "method": {"name": "r²SCAN", "program": "dft", "known_error": "On metals with no moment on V to Ni or in an f shell in our tests, it told rightly whether a magnet has a net moment or is an antiferromagnet in 4 of 7, gave moments to 7 of 18 that have no magnetic order, and made weak magnets' moments several times too large. Its competing phases and elements may have used any of our builds. Put on one zero, their energies agreed within 0.13 meV per atom in nine of ten, but about one magnetic run in fifty ended in another state."}, "notes": ["The moments are spins alone, and a site's is that within a sphere whose radius is about 0.4 of its atom's shortest bond.", "A label such as Sr1 counts that element's sites, in the structure's order.", "r²SCAN can give a metal moments that are too large, or that the real one lacks, and can choose the wrong order."], "caution": "Some of these results are doubtful; see the notes after them.", "structure": {"cell": {"a": 20.907, "b": 5.587, "c": 7.874, "beta": 104.91}, "sites": [["Sr", "4i", 0.0904, 0, 0.4375], ["Sr", "4i", 0.1668, 0, 0.9726], ["Sr", "4i", 0.2896, 0, 0.6706], ["Sr", "4i", 0.4622, 0, 0.1982], ["Ag", "4i", 0.3111, 0, 0.2763], ["Zn", "2a", 0, 0, 0]], "relaxed_in": "r²SCAN", "starting_structure": "a calculated one from the Alexandria database"}, "values": {"magnetic_order": "antiferromagnetic", "kind_of_order_is_decided_in_this_method": true, "net_moment_μB_per_formula_unit": 0.0, "site_moments_μB": {"Sr1": [0.05, -0.05], "Sr3": [0.04, -0.04], "Ag": [0.04, -0.04], "Zn": [0.22, -0.22]}, "list_of_orders": [{"order": "the ground state's order (spins opposed in none of the Zn–Zn pairs at 7.88 Å and all at 10.81 Å)", "energy_meV_per_magnetic_atom": -22}, {"order": "spins opposed in all of the Zn–Zn pairs at 7.88 Å and all at 10.81 Å", "energy_meV_per_magnetic_atom": -12.4}, {"order": "spins opposed in all of the Zn–Zn pairs at 7.88 Å and none at 10.81 Å", "energy_meV_per_magnetic_atom": -6.1}, {"order": "parallel spins", "energy_meV_per_magnetic_atom": 0}]}, "ground_state": {"method": "r²SCAN", "program": "dft", "energy_above_hull_meV_per_atom": 64}, "notes_on_the_results": {"notes": ["By their coarse meshes of k-points, the list's energies can be several meV off.", "Spins are parallel out to 9.65 Å, and opposed in all of the Zn–Zn pairs at 10.82 Å and in none at 11.17 Å. The spins form alternating (100) layers, 10.1 Å apart.", "This is the lowest state found from seven collinear starts. The list's distances and energies, per Zn, are from rougher runs with fewer k-points, on the structure relaxed from parallel spins. With the two compared states relaxed and with the full k-points, this state lies 37 meV per Zn below parallel spins. The list leaves out the state without moments, which lies at +30."]}}